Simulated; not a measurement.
{"formula": "CaAl2O4", "space_group": "P2_1/c", "property": "point defect", "of": {"defect": "interstitial Al"}, "method": {"name": "DD-RSH-CAM supercell at one k-point, with the atoms held where r²SCAN left them after a search in PBEsol, and corrected for its size", "program": "VASP 6.6.1, with our DFT code for the band gap and the permittivities, and pydefect 0.10.1 for the correction", "known_error": "This sort of defect wasn't checked systematically, but donors' levels deeper than 0.1 eV were 0.4 eV from measured ones on average, and anion vacancies' 0.2 eV."}, "notes": ["Charges from +3 to +1 were calculated, in a supercell of 112 atoms whose images lie 11.7 Å apart. There, at one mean-value k-point, away from Γ, VASP relaxed eight defect structures with PBEsol, and then, with r²SCAN, the best at each charge that the defect held. A relaxation stops, often at its first step in the second functional, once it is predicted to gain under 4 meV more in the first or 8 meV in the second, and that gain is counted. One that runs out of steps may have up to 50 meV left. The size correction (after Kumagai and Oba) uses a static permittivity of 7.9 to 11.0 by axis.", "Only its likeliest places were calculated, so a lower one may have been missed. Only the nearest neighbours are listed, so longer bonds may be left out.", "In our tests on nine oxides of Zn, Cd or main-group metals, DD-RSH-CAM's gap was always wider than the measured one, by 0.7 eV on average. So this gap may be too wide, and levels may lie nearer one edge or both than is given.", "The remaining notes are on the crystal's structure and ground state.", "The measured crystal that matches it was made under high pressure, and may be only metastable at normal pressure.", "A real form can lie above another if it is made at high pressure or temperature. DFT can also misrank two forms, as r²SCAN puts rutile above anatase, and hcp Co above bcc.", "The gap in r²SCAN is typically 20 to 30% too narrow, by our tests."], "caution": "Some of these results are doubtful; see the notes after them.", "values": {"host_band_gap_eV": 8.53, "stable_charges": null, "transition_levels": [{"charges": "+3/+1", "above_valence_band_eV": 6.31, "below_conduction_band_eV": 2.23}, {"charges": "+1/0", "above_valence_band_eV": null, "below_conduction_band_eV": null}]}, "structure": {"cell": {"a": 7.937, "b": 8.604, "c": 10.274, "beta": 94.99}, "sites": [["Ca", "4e", 0.0008, 0.2141, 0.128], ["Ca", "4e", 0.4653, 0.2413, 0.1461], ["Al", "4e", 0.1787, 0.5559, 0.1388], ["Al", "4e", 0.2255, 0.0591, 0.3682], ["Al", "4e", 0.2934, 0.6081, 0.6162], ["Al", "4e", 0.304, 0.0976, 0.8901], ["O", "4e", 0.0212, 0.5156, 0.8301], ["O", "4e", 0.151, 0.7424, 0.0726], ["O", "4e", 0.2147, 0.0654, 0.0393], ["O", "4e", 0.23, 0.2442, 0.2921], ["O", "4e", 0.2712, 0.0777, 0.5376], ["O", "4e", 0.2844, 0.5752, 0.2974], ["O", "4e", 0.3495, 0.5665, 0.7824], ["O", "4e", 0.4886, 0.6578, 0.5612]], "relaxed_in": "r²SCAN", "starting_structure": "a measured one from the Crystallography Open Database"}, "ground_state": {"method": "r²SCAN", "program": "our DFT code", "energy_above_hull_meV_per_atom": 10, "magnetic_order": "none"}, "notes_on_the_results": {"notes": ["VASP then ran DD-RSH-CAM on three of the defect's structures and on the perfect cell, with the atoms held. Those are the states that were stable in r²SCAN or might become so, and the hybrid hasn't tested any other charge. The valence-band top is the perfect cell's highest level, moved by r²SCAN's step from its k-point to the true top, and the gap of 8.5 eV is DD-RSH-CAM's by our DFT code. DD-RSH-CAM's share of exact exchange falls from 100% at short range to 36% at long range, which is the inverse of the crystal's electronic permittivity, and is half way between at 0.3 Å.", "The study in r²SCAN has these doubts. No charge more negative than +1 was calculated. The defect may rearrange again to take more carriers, so which of those are stable isn't known. The hybrid ran only on its structures, so a level beside a charge of 0 isn't settled here either.", "As the Fermi level rises through the gap, the defect's charge seems to go from +3 to +1, then 0. (+3/+1) lies 6.31 eV above the valence-band top and 2.23 eV below the conduction-band bottom. It takes more than one electron at once (negative U), and there the charge +2 lies 0.26 eV higher. (+1/0) is shallow: no supercell had that charge, and a hydrogen-like model with a calculated band mass of 0.43 free-electron masses binds it by roughly 0.068 eV. No negative state was found to be stable in the gap.", "Counting from the valence-band top, the study from r²SCAN's energies, in HSE06's gap of 6.3 eV, has (+3/+1) at 4.65 eV; (+1/0) shallow, about 0.068 eV from the conduction-band bottom by a hydrogen-like model. That puts (+3/+1) 1.61 eV below HSE06's conduction-band bottom. Not all of that study's levels are settled.", "At a charge of +3, it has 4 O at 1.77 to 1.85 Å, and one Ca atom has moved 0.9 Å away from it. At a charge of +1, it has 3 O at 1.89 to 2.04 Å, and one Ca atom has moved 0.8 Å away from it.", "No run was made at a charge of 0, so a deeper state there isn't ruled out. No run was made at a negative charge, since the search stops where PBEsol shows no level of the defect's own for more electrons, so such a state isn't ruled out. No search was made for a distortion that traps its electron on the host's atoms, and one so light is taken to stay free.", "The remaining notes are on the crystal's structure and ground state.", "The crystal lies 10 meV per atom above another structure of this formula, one from the Materials Project in space group P2_1/m."]}, "run_times": {"this_property": ["Our DFT code, r²SCAN DFPT permittivity and Born charges with their ground state (56 atoms, 18 k-points, further k-points of its own for the field's response): 51 s on 16 vCPUs (AMD EPYC).", "Our DFT code, RPA@r²SCAN dielectric matrix at one q-point with its ground state (56 atoms, 1 k-point, 2,916 empty bands, 100 eV screening cutoff): 2.2 min on 16 vCPUs (AMD EPYC).", "Our DFT code, DD-RSH-CAM single point (56 atoms, 8 k-points): 3.6 min on 16 vCPUs (AMD EPYC).", "Our DFT code, DD-RSH-CAM's screened stand-in single point with band energies (56 atoms, 8 k-points, bands at 2 k-points): 4.9 min on 16 vCPUs (AMD EPYC).", "Our DFT code, r²SCAN single point (56 atoms, 18 k-points): 10 s on 16 vCPUs (AMD EPYC).", "Our DFT code, HSE06 single point with band energies (56 atoms, 8 k-points, bands at 2 k-points): 3.9 min on 16 vCPUs (AMD EPYC).", "Our DFT code, r²SCAN single point with band energies (56 atoms, 36 k-points, bands at 4 k-points): 15 s on 16 vCPUs (AMD EPYC).", "Our DFT code, r²SCAN DFPT Γ-point phonons, permittivity and Born charges with their ground state (56 atoms, 18 k-points, further k-points of its own for the field's response): 2.3 min on 16 vCPUs (AMD EPYC).", "pydefect, finite-size charge corrections, 14 runs: 2 to 4 s each on 4 vCPUs (AMD EPYC), summing to 36 s.", "Its runs, timed or not, include those on the perfect crystal, and the semilocal search for the defect's structures."]}}